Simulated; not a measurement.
{"step": "Ti(C2H5)Br3* + H* → TiBr3* + C2H6*", "face": "γ-TiAl(110)", "about": "Part of a network of reactions for the thermal atomic layer deposition of TiAl on itself. The slab was cut from the crystal at rev-vdW-DF2's lattice (a = 2.808, c = 4.064 Å), and is 8.4 Å thick, with its lowest 57% of atoms held and Al outermost. Its indices are those of the usual four-atom cell, whose a is √2 times that one. In rev-vdW-DF2 it had the lowest surface energy, by only 1 to 3%, of 8 endings of 5 low-index faces that aren't polar, each in its smallest cell, at chemical potentials midway between those of the film's equilibria with its two neighbouring solids. In rev-vdW-DF2's tests of this slab with Cl, CO and an adatom, a finer k-mesh than the energies' moved an energy of adsorption by up to 0.02 eV (1.3%), a wider cell (where the site was the same) by 0.02 eV (1.4%), and more held layers by 0.09 eV (6.0%), where the percentages are of those energies' mean size. The film is taken to be this form of the crystal, though it may grow in another, or be amorphous. The clean slab has no moment in rev-vdW-DF2, but r²SCAN+rVV10 has a magnetic state that is 5 meV an atom lower, which isn't used.", "method": "Plane-wave PAW DFT in our DFT code. rev-vdW-DF2 made the structures and vibrations, from starts that learned potentials proposed, and r²SCAN+rVV10, optB88-vdW and RPBE are single points on those structures. optB88-vdW is close kin to rev-vdW-DF2, so their agreement shows little, and RPBE has no dispersion, so it binds large fragments too weakly. A star marks what is adsorbed. Each fragment is alone in its cell on a clean face, where a film that grows is crowded and rough. Energies are electronic, with no zero-point energy unless they say so. The slab is Al48Ti36, with its lowest 48 atoms held, in a cell of 1.37 nm² by 27.5 Å, with a dipole correction. Its k-mesh is 2×2 shifted for structures and 3×3 for energies, which are extrapolated from a Gaussian smearing of 0.2 eV. Each energy had a search for lower electronic states. rev-vdW-DF2's also tested for a magnet, and the other methods have spin only where it found one. Wavenumbers are with the slab held still, so by the reduced mass the stretch of a bond to one of its atoms is too low, by up to about half where that atom is much the lighter. Reactants and products are each at their lowest found, and apart, from runs that aren't among those timed here. Atoms count as bonded within 1.22 times the sum of their covalent radii plus 0.1 Å, and hollows of different stacking aren't told apart.", "search": "The learned potential PET-MAD began 18 scans and 40 guesses with the bonds half made, and refined the lowest, which it also tried at 24 other places. Another learned potential climbed from 32 copies of the lowest tops. DFT tried 4 of the lowest paths, and a lower one may exist. Moves between sites and conformers are taken to be faster than the step. One calculator jumped between all these structures, which is the likely cause of any warning on its trajectory's energy.", "known_errors": ["Against 15 barriers of small molecules on Ru, Rh, Ir and NiAl, derived from measurements (three are those of functionals that match molecular beams, one of them RPBE), the mean absolute error was 0.41 eV (46% of the mean size) in rev-vdW-DF2, 0.50 (55%) in r²SCAN+rVV10, 0.35 (39%) in optB88-vdW and 0.16 (18%) in RPBE. On average rev-vdW-DF2 put the 7 from the gas 0.56 eV (77%) too low, the 5 splittings on the surface 0.29 eV (31%) too low and the 3 recombinations 0.28 eV (22%) too high. In rev-vdW-DF2, 29 differences between them of over 0.2 eV (0.87 on average) were 58% off, and 86% had the right sign. So rev-vdW-DF2 missed our pass mark (0.2 eV and 25%, with differences under 50% off and 85% right in sign). RPBE met it. Trends between faces are barely tested. No measured case had a halogen, a precursor or a large ligand, or was on Mo or a silicide.", "In all 26 whole reactions that were checked against tabulated enthalpies (of metal halides, carbonyls and RuO₄), all four methods put the way from the gaseous precursor to the film too far uphill, by a mean 1.6 to 1.9 eV a molecule (47% to 57% of the mean size). Their spread doesn't show this error, and how it's shared among the steps is unknown.", "A random 162 steps were searched again on PET-MAD alone, about three times as hard and from another seed. In rev-vdW-DF2 its top was over 0.1 eV lower (about 14% of a typical barrier) in 24, and that much higher in 11. Only 10 of the lower ones were converged saddles that lead to the products, and those were at most 0.5 eV lower.", "As a test of the program alone, VASP made r²SCAN+rVV10 single points on the same structures for 1099 steps of smaller fragments without spin. Its barriers differed from our DFT code's by a mean 0.004 eV (0.6% of their mean size), and by at most 0.03."], "outcome": "The top is a saddle that was converged on DFT's forces, with a negative curvature along its mode. DFT relaxations from its two sides gave the structures before and after it. Those could stop at 0.05 eV/Å, so either may be a shelf and no true minimum.", "top_above_the_reactants_eV": {"rev-vdW-DF2": 1.35, "r²SCAN+rVV10": 1.41, "optB88-vdW": 1.32, "RPBE": 1.12, "range": "0.29 eV, 22% of their mean size (0.09 eV without RPBE)"}, "reaction_energy_eV": {"rev-vdW-DF2": 0.13, "r²SCAN+rVV10": 0.22, "optB88-vdW": 0.1, "RPBE": -0.48, "range": "0.70 eV, 301% of their mean size (0.12 eV without RPBE)", "signs": "differ, but only by RPBE's"}, "rates": {"about": "By transition-state theory, at kT/h over the highest in free energy of the top and the two sides, with no tunnelling, diffusion or count of equivalent paths. Where two fragments meet, a constant is per site, and is to be multiplied by both coverages. The adsorbate's atoms vibrate harmonically on a rigid slab, with imaginary modes and those under 50 cm⁻¹ raised to that, which understates the entropy of what is loosely bound.", "°C": [200, 300, 400], "forward": {"rev-vdW-DF2_zero_point_change_to_the_top_eV": -0.03, "rev-vdW-DF2_prefactor_over_the_top_at_300_°C_per_s": "2.5e+13", "log10_rate_constant_per_s": {"rev-vdW-DF2": [-0.7, 1.9, 3.6], "r²SCAN+rVV10": [-1.3, 1.3, 3.2], "optB88-vdW": [-0.4, 2.0, 3.8], "RPBE": [1.8, 3.9, 5.3], "range": [3.1, 2.6, 2.1], "range_without_RPBE": [0.9, 0.7, 0.6]}}, "backward": {"rev-vdW-DF2_zero_point_change_to_the_top_eV": -0.14, "rev-vdW-DF2_prefactor_over_the_top_at_300_°C_per_s": "1.8e+10", "log10_rate_constant_per_s": {"rev-vdW-DF2": [-1.2, 0.8, 2.2], "r²SCAN+rVV10": [-0.9, 1.0, 2.4], "optB88-vdW": [-1.2, 0.7, 2.2], "RPBE": [-5.2, -2.5, -0.6], "range": [4.3, 3.5, 3.0], "range_without_RPBE": [0.3, 0.3, 0.2]}}}, "in_rev-vdW-DF2": {"apart": {"Ti(C2H5)Br3*": "Ti to 4 Al and 1 Ti; Br to 1 Al (×3); C to 1 Al", "H*": "H to 1 Al and 2 Ti", "TiBr3*": "Ti to 4 Al and 1 Ti; Br to 1 Al (×3)", "C2H6*": "no bond to the slab"}, "along_the_path": {"before": {"eV_against_the_top_on_the_structures_mesh": -0.09, "parting_Ti1–C5_Å": 2.17, "forming_C5–H12_Å": 2.07, "bonded": "Ti to 3 Al and 1 Ti; Br to 1 Al (×3); H to 1 Al"}, "top": {"eV_against_the_top_on_the_structures_mesh": 0.0, "parting_Ti1–C5_Å": 2.28, "forming_C5–H12_Å": 1.65, "bonded": "Ti to 4 Al and 1 Ti; Br to 1 Al (×3); H to 1 Al"}, "after": {"eV_against_the_top_on_the_structures_mesh": -1.24, "parting_Ti1–C5_Å": 4.68, "forming_C5–H12_Å": 1.1, "bonded": "Ti to 4 Al and 1 Ti; Br to 1 Al (×3)"}}, "at_the_top": {"bonds_to_the_slab_Å": {"Ti1–Al(s)": [2.76, 3.02, 3.05, 3.27], "Ti1–Ti(s)": [3.02], "Br2–Al(s)": [2.49], "Br3–Al(s)": [2.48], "Br4–Al(s)": [2.48], "H12–Al(s)": [1.81]}, "own_bonds_Å": {"Ti1–Br2": 2.63, "Ti1–Br3": 2.68, "Ti1–Br4": 2.74, "Ti1–C5": 2.28, "C5–C8": 1.52, "Ti1–H12": 1.77}, "bader_charge_e": -1.57, "bader_charges_e": {"Ti1": 1.33, "Br2": -0.7, "Br3": -0.72, "Br4": -0.74, "C5": -0.25, "C8": 0.03}, "work_function_eV": {"clean": 4.29, "with_it": 4.55}, "d_band_centre_of_the_bonded_atoms_when_clean_eV": 1.13, "largest_move_of_a_slab_atom_Å": 0.17, "wavenumbers_cm-1": "523i 29 42 48 76 97 98 109 118 126 129 139 145 160 198 213 237 321 350 675 731 879 933 994 1105 1203 1359 1373 1431 1440 1568 2866 2918 2970 2996 3017", "structure_Å": "Ti1 0.00 0.00 1.76; Br2 1.77 1.76 2.60; Br3 -2.11 -1.46 2.54; Br4 -1.70 1.98 2.59; C5 0.96 -1.33 3.36; H6 0.45 -2.30 3.23; H7 0.39 -0.72 4.09; C8 2.40 -1.51 3.78; H9 2.46 -2.05 4.74; H10 2.97 -2.10 3.04; H11 2.92 -0.55 3.90; H12 1.44 -1.03 1.81; Ti(s) -0.23 0.35 -1.22; Al(s) -2.24 1.78 0.17; Al(s) 1.86 1.76 0.11; Al(s) 1.91 -1.04 0.07; Al(s) -2.30 -1.05 0.10"}}, "doubts": ["Some of these results are doubtful; see the notes after them."], "notes_on_the_results": {"doubts": ["TiBr3* has a moment, but r²SCAN+rVV10 would make the whole slab a magnet. So that method ran without spin, and its energy includes rev-vdW-DF2's change with spin, of -0.00 eV.", "TiBr3* has a moment in RPBE that differs from rev-vdW-DF2's by over 2 μB, so that energy may include the slab's own magnetism."]}, "run_times": ["a search for a fragment's poses with the learned potential PET-MAD (95 atoms): 1,542 s on 16 vCPUs (Intel Xeon).", "a search for a step's saddles with the learned potential PET-MAD (96 atoms): 2,004 s on 16 vCPUs (AMD EPYC).", "rev-vdW-DF2 search for a saddle and its ends in our DFT code, with the learned potential PET-MAD choosing the steps, 2 runs (96 atoms): 486 to 847 s each on 16 vCPUs (AMD EPYC).", "rev-vdW-DF2 relaxation of a slab in our DFT code (84 atoms): 24 s on 16 vCPUs (AMD EPYC).", "rev-vdW-DF2 single point on a slab in our DFT code, with a search for lower electronic states, 3 runs (84 to 96 atoms): 22 to 315 s each on 16 vCPUs (AMD EPYC).", "r²SCAN+rVV10 single point on a slab in our DFT code, with a search for lower electronic states, 2 runs (84 to 96 atoms): 122 to 149 s each on 16 vCPUs (AMD EPYC).", "optB88-vdW single point on a slab in our DFT code, with a search for lower electronic states, 2 runs (84 to 96 atoms): 37 to 52 s each on 16 vCPUs (AMD EPYC).", "RPBE single point on a slab in our DFT code, with a search for lower electronic states, 2 runs (84 to 96 atoms): 27 to 48 s each on 16 vCPUs (AMD EPYC).", "searches for saddles and their ends with a learned potential, and not DFT (96 atoms): 34 s on one shared H100.", "rev-vdW-DF2 force constants of an adsorbate by finite differences in our DFT code, 2 runs (96 atoms): 1,200 to 1,491 s each on 16 vCPUs (AMD EPYC, Intel Xeon)."]}